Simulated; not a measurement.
{"formula": "AgAlGeSe4", "space_group": "I-4", "property": "lattice thermal conductivity", "of": {"temperature_K": 300}, "method": {"name": "the phonons' Boltzmann equation with three-phonon, four-phonon and isotope scattering, and wave-like tunnelling between branches, on forces from r²SCAN+rVV10", "program": "The DFT code, phono3py 4.13 and FourPhonon 1.3, with our own scripts for the force constants", "known_error": "In our test of r²SCAN near 300 K on 44 crystals that are bonded in three dimensions, it lay typically 13% above single crystals' measured values and 50% above polycrystals', and one in ten was off by a factor of 2."}, "notes": ["The crystal is taken as perfectly ordered, and any mixing of its elements on one kind of site, as in a solid solution, would usually lower the conductivity, and greatly if their masses differ widely.", "The conductivity is a mean over directions, for the perfect lattice as it is at 0 K, whether or not that survives to this temperature.", "The force constants were fitted to the forces in 206 randomly displaced supercells, with Born charges found by perturbation theory with r²SCAN.", "The strongest bonds set the cubic forces' share, which says little of a loosely held atom.", "The carriers' medians are weighted by the heat that each mode carries, and that of the free path needn't be the product of the other two. These medians follow whichever modes still carry the heat, so more scattering can raise them.", "Branches are counted from the lowest at each wavevector.", "The phonons' mesh has 1,694 wavevectors, and a listed mode's share of the heat is that of all its equivalent wavevectors together. The modes nearest Γ also stand for the longer waves that the mesh misses, so their shares, and those of the lowest frequencies, depend on the mesh. The four-phonon rates are sampled at random, so the lifetime and share of a mode that is scattered mostly that way can be far off.", "Tunnelling between branches is in the conductivity, and is left out of the shares of the heat and of the medians.", "Wavevectors q are in the reciprocal axes of the conventional cell.", "The remaining notes are on the crystal's structure and ground state.", "r²SCAN+rVV10 puts Cu's and Ag's filled d levels too high, so such a compound's gap is typically 0.6 to 1.1 eV too narrow, and can close."], "values": {"conductivity_W_per_m_K": 1.9, "conductivity_by_axis_W_per_m_K": {"a": 1.8, "b": 1.8, "c": 1.9}, "isotopically_pure_conductivity_W_per_m_K": 1.9, "conductivity_in_100_nm_grains_W_per_m_K": 1.1, "conductivity_by_axis_within_one_100_nm_grain_W_per_m_K": {"a": 1.1, "b": 1.1, "c": 1.2}, "frequency_below_which_heat_is_carried_in_100_nm_grains_cm-1": {"50%": 33, "90%": 93}, "percent_of_heat_by_the_lowest_three_branches_in_100_nm_grains": 72, "lattice_thermal_diffusivity_mm2_per_s": 1.2, "isochoric_heat_capacity_MJ_per_m3_K": 1.52, "heat_carriers": {"median_free_path_nm": 56, "median_speed_km_per_s": 1.7, "median_lifetime_ps": 29, "percent_of_heat_capacity_that_carries_half_the_heat": 0.48}, "frequency_below_which_heat_is_carried_cm-1": {"50%": 24, "90%": 68}, "percent_of_heat_by_frequency_cm-1": {"0 to 10": 9, "10 to 20": 32, "20 to 30": 21, "30 to 40": 16, "40 to 50": 5, "50 to 60": 4, "60 to 70": 3, "70 to 80": 2, "80 to 90": 2, "90 to 100": 1, "over 100": 5}, "percent_of_heat_by_branch": {"1": 39, "2": 23, "3": 21, "4": 5, "5": 3, "6": 3, "7 to 21": 6}, "modes_that_carry_the_most_heat": [{"branch": 1, "at": "q = (1/11, 0, 0)", "equivalent_wavevectors": 4, "frequency_cm-1": 9, "speed_km_per_s": 1.8, "lifetime_ps": 280, "percent_of_heat": 5.3}, {"branch": 3, "at": "q = (0, 0, 1/7)", "equivalent_wavevectors": 2, "frequency_cm-1": 15, "speed_km_per_s": 3.2, "lifetime_ps": 180, "percent_of_heat": 4.9}, {"branch": 3, "at": "q = (1/11, 0, 0)", "equivalent_wavevectors": 4, "frequency_cm-1": 17, "speed_km_per_s": 3.2, "lifetime_ps": 76, "percent_of_heat": 4.7}, {"branch": 1, "at": "q = (1/11, 0, 1/7)", "equivalent_wavevectors": 8, "frequency_cm-1": 9, "speed_km_per_s": 1.4, "lifetime_ps": 190, "percent_of_heat": 3.5}, {"branch": 1, "at": "q = (1/11, 1/11, 1/7)", "equivalent_wavevectors": 8, "frequency_cm-1": 13, "speed_km_per_s": 1.8, "lifetime_ps": 120, "percent_of_heat": 3.3}, {"branch": 2, "at": "q = (1/11, 0, 0)", "equivalent_wavevectors": 4, "frequency_cm-1": 11, "speed_km_per_s": 2.1, "lifetime_ps": 120, "percent_of_heat": 3.1}, {"branch": 2, "at": "q = (1/11, 0, 1/7)", "equivalent_wavevectors": 8, "frequency_cm-1": 15, "speed_km_per_s": 2.1, "lifetime_ps": 69, "percent_of_heat": 2.8}, {"branch": 3, "at": "q = (1/11, 0, 1/7)", "equivalent_wavevectors": 8, "frequency_cm-1": 25, "speed_km_per_s": 3.3, "lifetime_ps": 25, "percent_of_heat": 2.6}], "heat_capacity_weighted_anharmonic_linewidth_percent_of_frequency": 2.3, "cubic_forces_at_classical_thermal_displacements_percent_of_harmonic": 19, "four_phonon_percent_of_heat_carrying_phonons_scattering": 16, "tunnelling_percent_of_conductivity": 4}, "structure": {"cell": {"a": 5.898, "c": 10.236}, "sites": [["Ag", "2a", 0, 0, 0], ["Al", "2b", 0, 0, 0.5], ["Ge", "2c", 0, 0.5, 0.25], ["Se", "8g", 0.2313, 0.2355, 0.3632]], "relaxed_in": "r²SCAN+rVV10", "starting_structure": "a calculated one from the Alexandria database"}, "ground_state": {"method": "r²SCAN+rVV10", "program": "dft", "energy_above_hull_meV_per_atom": 3, "magnetic_order": "none"}, "notes_on_the_results": {"notes": ["The conductivity would be 20% higher without four-phonon scattering, and 1% lower in the relaxation-time approximation.", "Our own correction for the longest sound waves, which phono3py's mesh samples poorly, gives 14% of the conductivity.", "The grains' walls are taken to scatter every phonon. The conductivity in grains includes 0.08 W/(m K) of tunnelling, which was calculated again with the walls' scattering added to the modes' widths. The values by axis within one grain include tunnelling.", "Tunnelling isn't calculated again for the mean values without four-phonon scattering and with one isotope of each element, but is held at 0.08 W/(m K).", "By the fitted force constants, the lowest optical mode at Γ is 47 cm⁻¹, with 49% of its kinetic energy on Se and 43% on Ag; and the lowest mode of the waves that double the cell, at q = (1/2, 0, 1/2), is 34 cm⁻¹, with 51% of its kinetic energy on Se, 34% on Ag and 12% on Ge. Under 40 cm⁻¹ the fit can be off by tens of cm⁻¹, and can hide a weak instability. A mode can be low because its atoms are heavy, so these shares needn't show which atom is held most loosely.", "A separate calculation of its harmonic spectrum, by frozen waves, found no imaginary mode at its own wavevectors."]}, "run_times": {"this_property": ["Drawing of randomly displaced supercells: 1 s on 4 vCPUs (AMD EPYC).", "r²SCAN+rVV10 single point, 136 runs: from 4 s (35 atoms, 6 k-points) to 31 s (35 atoms, 16 k-points) on 16 vCPUs, summing to 28 min.", "r²SCAN+rVV10 single point, 74 runs: from 19 s (21 atoms, 9 k-points) to 57 s (28 atoms, 9 k-points) on 4 vCPUs (Intel Xeon), summing to 40 min.", "r²SCAN DFPT permittivity and Born charges with their ground state (7 atoms, 5×5×5 k-mesh, further k-points of its own for the field's response): 27 s on 16 vCPUs (Intel Xeon).", "phono3py and FourPhonon, phonon Boltzmann transport with three-phonon scattering and randomly sampled four-phonon processes, after a fit of force constants to given forces (7 atoms, 1,694 three-phonon q-points): 5.2 min on 16 vCPUs (AMD EPYC).", "Together these used 12 vCPU-hours."]}}